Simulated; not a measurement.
{"formula": "Ti2N", "space_group": "P4_2/mnm", "property": "barrier to an atom's migration", "of": {"atom": "N", "mechanism": "vacancy", "path": "the easiest that leads in all three directions"}, "method": {"name": "r²SCAN in a supercell, on paths from nudged elastic bands in the learned potential PET-MAD", "program": "The DFT code, with UPET 0.3.1 and ASE 3.30 for the paths"}, "notes": ["The barrier is the least energy, above the lowest form of one isolated vacancy, at which the hops that were found join into one network in three directions. The energy to make the vacancy, its binding to other defects, and zero-point motion are left out.", "The supercell has 48 atoms and repeats every 9.2 Å, with the crystal's lattice held. The vacancy is neutral, since the crystal is a metal.", "The potential's own values and the size corrections come from structures that the learned potential PET-MAD relaxed and DFT didn't. The potential was trained on r²SCAN.", "Each energy has its own size correction, for the strain between the defect and its periodic copies, which the potential finds in a cell of 288 atoms.", "The search follows a limited number of forms and hops, and can miss a lower path.", "Fixed settings of the search for hops, unless a run says otherwise: BFGS relaxes the defect's forms to 0.015 eV/Å or for 150 steps, whichever comes first. A band starts with 5 to 9 images between its ends, and has springs of 1 eV/Å² and the improved tangent. FIRE moves it to 0.3 eV/Å or for 25 steps, and then, with its top image climbing and looser limits for the others, to 0.04 eV/Å or for 80 steps. A band that passes a resting place is split there. A top image that hasn't settled is then moved on its own, by BFGS. A hop is given up if its ends relax to other places, if over 0.12 eV/Å is left on its top image, or if an atom jumps over 2.2 Å between images. In a larger cell BFGS relaxes each form and saddle to 0.01 eV/Å or for 110 steps, with a saddle kept from moving along its band. Any band still running 120 minutes into the search is stopped, and so is any relaxation at 180 minutes.", "Fixed settings of DFT's correction of a hop: it takes up to 10 quasi-Newton steps, which start from the potential's force constants and move no atom over 0.2 Å. They end once the next is predicted to change the energy by under 0.02 eV, or 0.06 after the last that is allowed, and that change is added. A saddle whose first forces reach 0.15 eV/Å (rms) is also tested by a step off it, if any step is left."], "caution": "Some of these results are doubtful; see the notes after them.", "values": {"barrier_in_all_three_directions_eV": 3.27, "hops_calculated_in_DFT": [{"between": "two N sites", "length_Å": 3.02, "direction": "along c", "saddle_above_the_lowest_form_eV": 3.19}, {"between": "two N sites", "length_Å": 4.94, "direction": "along a", "saddle_above_the_lowest_form_eV": 3.27}, {"between": "two N sites", "length_Å": 3.8, "direction": "along ⟨111⟩", "saddle_above_the_lowest_form_eV": 3.31}], "neighbours_of_the_moving_atom": {"at_the_limiting_saddle": "3 Ti at 1.87 Å, 1 more Ti at 2.21 Å and 2 N at 2.79 Å", "nearest_other_atom_there": "Ti at 2.94 Å", "nearest_Ti_there_had_they_not_moved": "1.64 to 1.90 Å", "nearest_Ti_when_it_is_on_its_lattice_site": "6 at 2.07 Å"}, "size_correction_in_the_barrier_eV": 0.0, "by_the_learned_potential_alone": {"barrier_in_all_three_directions_eV": 3.23, "energies_along_the_limiting_hop_without_size_correction_eV": [0.01, 0.67, 2.48, 3.24, 1.91, 0.86, 1.9, 3.22, 2.48, 0.68, 0.01], "limiting_hop_bows_by_Å": 0.4}}, "structure": {"cell": {"a": 4.935, "c": 3.022}, "sites": [["Ti", "4f", 0.2968, 0.2968, 0], ["N", "2a", 0, 0, 0]], "relaxed_in": "r²SCAN", "starting_structure": "a measured one from the Crystallography Open Database"}, "ground_state": {"method": "r²SCAN", "program": "dft", "energy_above_hull_meV_per_atom": 0, "magnetic_order": "none"}, "notes_on_the_results": {"notes": ["In the potential, and before any correction for the cell's size, the limiting hop has a resting place on the way, 2.37 eV below the saddle.", "On the potential's vacancy and saddle, r²SCAN found forces of 0.18 eV/Å (rms). Relaxing them in r²SCAN moved atoms by up to 0.05 Å. That took 1 step for the vacancy and 1 step for the saddle.", "The easiest path, which crosses the crystal along c, takes 3.19 eV, by a calculation that rests partly on structures which only the potential relaxed.", "The potential's own barrier is rough, as any over 3 eV is, since a potential learns few cells that are so squeezed.", "In the supercell the potential has 3.21 eV for the saddle that limits its own easiest path, and on the same structures, with no atom moved, a second potential, PET-OMat, has 3.18 eV."]}, "run_times": {"this_property": ["The learned potential PET-MAD, relaxations and nudged elastic bands for a vacancy's hops (47 atoms, at least 3 paths, minima and saddles relaxed again with 287 atoms): 15 min on 16 vCPUs (AMD EPYC).", "The learned potential PET-MAD, finite-difference Hessian to precondition DFT's steps, 4 runs (47 atoms): 31 to 47 s each on 4 vCPUs (AMD EPYC), summing to 2.7 min.", "r²SCAN single point, 11 runs (47 atoms, 5×5×5 k-mesh): 25 s to 2.0 min each on 16 vCPUs (AMD EPYC), summing to 15 min.", "Together these used 8.1 vCPU-hours."]}}